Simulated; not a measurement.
{"formula": "ZnO", "space_group": "P6_3mc", "property": "Seebeck coefficient against doping and temperature", "of": {"carriers": "electrons"}, "method": {"name": "Boltzmann equation at a constant relaxation time, on r²SCAN's bands with spin–orbit coupling", "program": "The DFT code and BoltzTraP2 26.3.1", "known_error": "In our only tests with gaps over 1 eV in r²SCAN, on three oxides and TiCoSb, whose gaps reach 2.2 eV, it fell short of all 14 measured coefficients, typically by a third."}, "notes": ["BoltzTraP2 interpolated the bands from 105 k-points that symmetry leaves distinct, and misses further points near the edges by about 1 meV.", "Each mass is that of one parabolic band with as many electrons and the same conductivity or Seebeck coefficient.", "The values without an axis are for grains of all orientations side by side.", "While one sign of carrier conducts, the coefficient depends on how the relaxation time changes with energy, and not on its length. The second set of values has scattering in proportion to the density of states, which in doped crystals missed measurements by more, nearly always falling short, and sometimes had the wrong sign.", "The highest power factor is sought among the dopings of 10¹⁷ to 10²¹ per cm³ that give the coefficient the carriers' own sign, and leave the Fermi level within 0.5 eV of the gap.", "Doping only moves the Fermi level in the static crystal's bands, which is crude at 10²¹ per cm³. Phonon drag and polarons are left out, and whether the crystal can be so doped or so heated isn't calculated.", "The remaining notes are on the crystal's structure and ground state.", "The gap of an oxide of Zn, Cd, In or tetravalent Sn in r²SCAN is often half the real one."], "caution": "Some of these results are doubtful; see the notes after them.", "values": {"net_doping_per_cm3": [1e+18, 1e+19, 1e+20, 1e+21], "seebeck_coefficient_microvolt_per_K": {"300 K": [-286, -116, -32, null], "600 K": [-378, -191, -63, null], "900 K": [-434, -243, -93, null]}, "seebeck_coefficient_with_scattering_by_density_of_states_microvolt_per_K": {"300 K": [-235, -78, -13, null], "600 K": [-322, -140, -29, null], "900 K": [-375, -186, -47, null]}, "seebeck_coefficient_by_axis_microvolt_per_K": {"a": {"300 K": [-286, -116, -32, null], "600 K": [-378, -191, -63, null], "900 K": [-434, -243, -92, null]}, "c": {"300 K": [-286, -116, -32, null], "600 K": [-378, -192, -64, null], "900 K": [-435, -244, -93, null]}}, "conductivity_over_relaxation_time_1e18_per_ohm_m_s": {"300 K": [0.14, 1.3, 10, null], "600 K": [0.13, 1.2, 10, null], "900 K": [0.12, 1.2, 9.8, null]}, "conductivity_over_relaxation_time_by_axis_1e18_per_ohm_m_s": {"a": {"300 K": [0.14, 1.3, 10, null], "600 K": [0.13, 1.2, 10, null], "900 K": [0.12, 1.1, 9.7, null]}, "c": {"300 K": [0.14, 1.3, 10, null], "600 K": [0.13, 1.2, 10, null], "900 K": [0.12, 1.2, 10, null]}}, "undoped_seebeck_coefficient_microvolt_per_K": {"900 K": -544}, "undoped_seebeck_coefficient_with_scattering_by_density_of_states_microvolt_per_K": {"900 K": -659}, "undoped_seebeck_coefficient_by_axis_microvolt_per_K": {"a": {"900 K": -532}, "c": {"900 K": -569}}, "undoped_conductivity_over_relaxation_time_1e18_per_ohm_m_s": {"900 K": 0.0046}, "undoped_conductivity_over_relaxation_time_by_axis_1e18_per_ohm_m_s": {"a": {"900 K": 0.0046}, "c": {"900 K": 0.0046}}, "undoped_carriers_of_each_sign_per_cm3": {"900 K": 3.5e+16}, "fermi_level_above_the_conduction_band_bottom_eV": {"300 K": [-0.02, 0.07, 0.33, null], "600 K": [-0.1, 0.04, 0.33, null], "900 K": [-0.2, 0.0, 0.31, null]}, "conductivity_mass_in_electron_masses": {"300 K": [0.21, 0.22, 0.28, null], "600 K": [0.22, 0.23, 0.28, null], "900 K": [0.24, 0.24, 0.29, null]}, "seebeck_mass_in_electron_masses": {"300 K": [0.2, 0.2, 0.23, null], "600 K": [0.2, 0.21, 0.23, null], "900 K": [0.21, 0.21, 0.24, null]}, "highest_power_factor_over_relaxation_time_1e10_W_per_m_K2_s": {"300 K": 1.8, "600 K": 4.9, "900 K": 8.9}, "doping_at_that_power_factor_per_cm3": {"300 K": 7e+18, "600 K": 2e+19, "900 K": 5e+19}, "seebeck_coefficient_at_that_power_factor_microvolt_per_K": {"300 K": -135, "600 K": -134, "900 K": -134}, "gap_of_these_bands_eV": 1.22}, "structure": {"cell": {"a": 3.236, "c": 5.21}, "sites": [["Zn", "2b", "1/3", "2/3", 0], ["O", "2b", "1/3", "2/3", 0.3798]], "relaxed_in": "r²SCAN", "starting_structure": "a measured one from the Crystallography Open Database"}, "ground_state": {"method": "r²SCAN", "program": "dft", "energy_above_hull_meV_per_atom": 0, "magnetic_order": "none"}, "notes_on_the_results": {"notes": ["The bands have a gap of 1.22 eV, against a gap of 1.24 eV without spin–orbit coupling.", "Within 0.3 eV of their bottom, the conduction bands have minima at Γ (one valley).", "The undoped values hang on the gap, and the coefficient above all on the assumption that electrons and holes have the same relaxation time. At 900 K they hold only for a perfect crystal, since a real one's defects can outnumber so few carriers. At 300 and 600 K the gap is too wide for the sums to give them.", "A null Seebeck coefficient at one doping is where the Fermi level would lie over 0.5 eV beyond the gap, which wasn't calculated."]}, "run_times": {"this_property": ["r²SCAN+SOC single point with band energies, 3 runs (4 atoms, 245 k-points): from 8 s (bands at 13 k-points) to 15 s (bands at 40 k-points) on 4 vCPUs, summing to 38 s.", "BoltzTraP2, band interpolation and Boltzmann transport (4 atoms, 12 bands, 105 irreducible k-points): 11 s on 4 vCPUs (AMD EPYC).", "BoltzTraP2, band interpolation and search for valleys (4 atoms, 12 bands, 105 irreducible k-points): 5 s on 4 vCPUs (AMD EPYC).", "Together these used 3.6 vCPU-minutes."]}}